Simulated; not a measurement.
{"formula": "K3Tl3SrI8", "space_group": "R-3m", "property": "relaxed structure and formation energy", "method": {"name": "r²SCAN+rVV10", "program": "our DFT code"}, "notes": ["A learned potential took the relaxation's first steps, and DFT finished it. No distortion of lower symmetry was looked for, except any that an order of spins or orbitals brings, so the crystal may be unstable against one.", "The values with spin–orbit coupling rest on a further run, with no atom moved. All the others leave it out. In our tests on six compounds, our DFT code and VASP differed by 0.01 eV per atom on average in the coupling's effect on the formation energy.", "The hull is built from a list of measured and predicted phases of these elements, in the same method. Most of those were relaxed by a learned potential and then loosely by DFT, which in a few left the potential's cell as it was.", "Without spin–orbit coupling, which lowers free atoms of Tl, Pb, Bi and Po, the cohesive energy is too high.", "A label such as I1 counts that element's sites, in the structure's order.", "The formation energy is relative to bcc K, hcp Tl, fcc Sr (ferromagnetic in r²SCAN+rVV10, unlike the real metal; the moments lower that metal by about 8 meV per Sr atom) and solid I₂.", "Our list of phases has no other structure of this formula, so none was compared.", "Without spin–orbit coupling, the gap in r²SCAN+rVV10 of a halide of Tl or Pb is typically about 10% too narrow.", "With spin–orbit coupling a gap in r²SCAN+rVV10 is usually too narrow, so it needn't be nearer the real one than the gap without."], "values": {"formation_energy_eV_per_atom": -1.337, "energy_above_hull_meV_per_atom": 23, "cohesive_energy_eV_per_atom": 2.9, "band_gap_eV": 3.67, "gap_is_direct": false, "least_direct_gap_eV": 3.74, "density_g_per_cm3": 4.49, "volume_Å3_per_atom": 45.15, "magnetic_order": "none", "formation_energy_with_spin_orbit_eV_per_atom": -1.292, "band_gap_with_spin_orbit_eV": 3.28, "least_direct_gap_with_spin_orbit_eV": 3.35, "dimensions_of_bonding": 3, "is_polar": false, "nearest_neighbours_Å": {"Sr–I": 3.29, "K–I": 3.48, "Tl–I": 3.49}, "neighbours": {"K": "6 I (2 at 3.48 and 4 at 3.49 Å) [KI₆ octahedron, angles 83 to 97°]", "Tl": "6 I at 3.49 Å [TlI₆ octahedron, angles 84 to 96°]", "Sr": "6 I at 3.29 Å [SrI₆ octahedron]", "I1": "3 K at 3.48 Å and 3 Tl at 3.49 Å", "I2": "1 Sr at 3.29 Å, 2 Tl at 3.49 Å and 2 K at 3.49 Å"}, "lowest_mixture_of_other_formulas": [{"formula": "TlI", "space_group": "Cmcm", "share_of_atoms": 0.4, "formation_energy_eV_per_atom": -0.724, "structure_is_from": "the Materials Project"}, {"formula": "KI", "space_group": "Fm-3m", "share_of_atoms": 0.333, "formation_energy_eV_per_atom": -1.693, "structure_is_from": "the Materials Project"}, {"formula": "KSr2I5", "space_group": "P2_1/c", "share_of_atoms": 0.267, "formation_energy_eV_per_atom": -1.896, "structure_is_from": "the Materials Project"}], "energy_above_that_mixture_meV_per_atom": 23}, "structure": {"cell": {"a": 9.821, "c": 24.326}, "sites": [["K", "9d", 0.5, 0, 0.5], ["Tl", "9e", 0.5, 0, 0], ["Sr", "3a", 0, 0, 0], ["I", "6c", 0, 0, 0.2494], ["I", "18h", 0.1575, 0.8425, 0.0787]], "relaxed_in": "r²SCAN+rVV10", "before_relaxation": {"source": "a calculated one from the Alexandria database", "space_group": "R-3m", "cell": {"a": 10.046, "c": 24.847}, "sites": [["K", "9d", 0.5, 0, 0.5], ["Tl", "9e", 0.5, 0, 0], ["Sr", "3a", 0, 0, 0], ["I", "6c", 0, 0, 0.2496], ["I", "18h", 0.1553, 0.8447, 0.0772]]}}, "notes_on_the_results": {"notes": ["Through its 6 I, Tl shares edges with 4 Tl and 2 Sr. Through its 6 I, Sr shares edges with 6 Tl. That count leaves out K.", "No moments survive from a start with parallel spins.", "The band gap is indirect, from the zone-boundary point k = (0.5, 0, 0.5) to the zone-boundary point k = (0, 0, 1.5). The least direct gap lies at the zone-boundary point k = (0, 0, 1.5). Here k is in the reciprocal axes of the conventional cell."], "on_the_method": {"known_error": "On compounds with a large volume per atom in our tests, it missed measured formation enthalpies by 0.06 eV per atom and volumes by 1.7% on average. Its competing phases and elements may have used any of our builds. Put on one zero, their energies agreed within 0.13 meV per atom in nine of ten, but about one magnetic run in fifty ended in another state."}}, "run_times": {"relaxation_and_ground_state": ["The learned potential PET-MAD, first guess at the structure, which DFT may not use (15 atoms): 8 s on 4 vCPUs (AMD EPYC).", "Our DFT code, r²SCAN+rVV10 single point, 2 runs (15 atoms): 15 s (2×2×2 k-mesh) and 34 s (16 k-points, spin-polarised) on 4 vCPUs (Intel Xeon).", "Our DFT code, r²SCAN+rVV10 relaxation, 2 runs (15 atoms): 11 s (4×4×4 k-mesh, 2 steps) and 20 s (16 k-points, 5 steps) on 16 vCPUs (Intel Xeon).", "Our DFT code, r²SCAN+rVV10 single point with band energies, 2 runs (15 atoms, 16 k-points): 10 s (bands at 26 k-points) and 18 s (bands at 31 k-points) on 16 vCPUs (Intel Xeon).", "Our DFT code, r²SCAN+rVV10+SOC single point with band energies, 2 runs (15 atoms, 2×2×2 k-mesh): 17 s (bands at 7 k-points) and 21 s (with a search for the band edges over many further k-points) on 16 vCPUs (Intel Xeon).", "Together these used 30 vCPU-minutes."]}}